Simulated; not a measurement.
{"formula": "CaZrO3", "space_group": "Pnma", "property": "relaxed structure and ground state", "method": {"name": "B3LYP", "program": "dft", "in_general": "The crystal is relaxed with density functional theory in a plane-wave PAW code, using B3LYP, a hybrid functional that was fitted to molecules, with a fifth of exact exchange, with spin. DFT starts from a learned potential's guess (PET-MAD or PET-OMat) where that lies near the starting structure, and from the starting structure too where the guess goes far. A few collinear magnetic orders are tried wherever a moment survives, and the relaxation keeps the starting symmetry unless such an order lowers it. All this is at 0 K, for perfectly ordered crystals, without zero-point energy, spin–orbit coupling, a Hubbard U or long-range dispersion forces. Here r²SCAN relaxes each crystal first and searches its magnetic orders. B3LYP then relaxes it again on a coarser k-mesh, and its energy is corrected to the usual mesh by the change that r²SCAN shows between the two. In HSE06, where we tested it, that leaves an error of about 2 meV per atom in an insulator, and up to 20 in a metal. Where both functionals give a crystal no moments and a gap of over 0.15 eV, and r²SCAN shows that the coarser mesh displaces its structure, that is corrected in the same way."}, "structure": {"cell": {"a": 5.799, "b": 8.068, "c": 5.619}, "sites": [["Ca", "4c", 0.0491, 0.25, 0.4873], ["Zr", "4a", 0, 0, 0], ["O", "4c", 0.4589, 0.25, 0.6061], ["O", "8d", 0.201, 0.5563, 0.6987]], "relaxed_in": "B3LYP", "starting_structure": "a measured one from the Crystallography Open Database", "before_relaxation": {"space_group": "Pnma", "cell": {"a": 5.759, "b": 8.007, "c": 5.583}, "sites": [["Ca", "4c", 0.0495, 0.25, 0.4878], ["Zr", "4a", 0, 0, 0], ["O", "4c", 0.4599, 0.25, 0.6044], ["O", "8d", 0.2, 0.5554, 0.6976]]}}, "values": {"volume_Å3_per_atom": 13.14, "density_g_per_cm3": 4.53, "formation_energy_eV_per_atom": -3.63, "band_gap_eV": 5.93, "least_direct_gap_eV": 5.93, "magnetic_order": "none"}, "measured": ["Measured at an unlisted temperature: a = 5.759 Å, b = 8.007 Å and c = 5.583 Å (Levin et al., Journal of Solid State Chemistry 175, 170, 2003; COD 1532747). The relaxed volume is 2.1% larger. In the measured cell, the relaxed fractional coordinates put every atom within 0.02 Å of its measured place."], "notes_on_the_results": {"notes": ["Relaxed CaZrO₃: space group Pnma, 20 atoms in the primitive cell, 13.14 Å³ per atom, 4.53 g/cm³", "Neighbours: Ca has 8 O at 2.34 to 2.88 Å [1 more O at 3.38 Å]. Zr has 6 O (4 at 2.11 and 2 at 2.12 Å) [ZrO₆ octahedron]. O1 has 2 Zr at 2.12 Å (145° apart) and 2 Ca at 2.34 and 2.47 Å. O2 has 2 Zr at 2.11 Å (146° apart) and 3 Ca (1 at 2.37, 1 at 2.68 and 1 at 2.88 Å). The shortest Ca–Zr distance is 3.30 Å and Ca–Ca 3.94 Å.", "Formation energy: −3.630 eV per atom, from fcc Ca (space group Fm-3m), hcp Zr (space group P6_3/mmc) and O₂ molecules.", "Magnetism: no moments.", "r²SCAN had relaxed the crystal to 12.90 Å³ per atom.", "Band gap (B3LYP): 5.93 eV, direct, at Γ. On this structure r²SCAN's gap is 4.54 eV, and direct."]}, "run_times": {"this_calculation": ["r²SCAN single point, 4 runs (20 atoms): from 8 s (36 k-points, spin-polarised) to 26 s (150 k-points) on 4 vCPUs, summing to 60 s.", "r²SCAN relaxation (20 atoms, 36 k-points, 4 steps): 6 s on 16 vCPUs (AMD EPYC).", "B3LYP relaxation (20 atoms, 18 k-points, 5 steps): 34 s on 16 vCPUs (AMD EPYC).", "r²SCAN single point with band energies (20 atoms, 36 k-points, bands at 72 k-points): 46 s on 16 vCPUs (AMD EPYC).", "r²SCAN single point with band energies (20 atoms, 36 k-points, bands at 14 k-points): 9 s on 4 vCPUs (AMD EPYC).", "B3LYP single point with band energies (20 atoms, 24 k-points, bands at 3 k-points): 30 s on 16 vCPUs (Intel Xeon).", "Together these used 36 vCPU-minutes."]}}